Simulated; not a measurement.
{"material": "amorphous SiO₂/largely crystalline HfO₂ with an oxide layer of 50% La and 50% Sr", "family": "dipole layers between amorphous silica and largely crystalline hafnia", "design": {"dopant": "La", "codopant": "Sr", "share": 50}, "added_cations_1e14_per_cm2": {"La": 3.63, "Sr": 3.63}, "method": "Learned potentials made this structure. NEP89 quenched the two films, and PET-MAD relaxed them, and then, with every mass set to 25 u, melted the middle of the stack at 5000 K, held it at 3200 K for 4.5 ps, cooled it to 1400 K in 9 ps and then to 100 K, and relaxed it. r²SCAN at 500 eV (PAW, Γ point, dipole correction) then relaxed it for up to 12 steps, towards 0.12 eV/Å. Atoms tagged 0 stayed where the potentials put them, and those tagged 2 moved as one body. The undoped stacks' and crystalline oxides' values were calculated beforehand in the DFT code, with the same PAW files. A threshold shift is the vacuum step of a blank, which is the same stack with a layer of HfO₂, less this stack's.", "check_against_measurements": "This method missed its check: for six elements, differences between mean shifts were 0.32 V off, where 0.25 was allowed and predicting no change gives 0.44. That supports a large change's direction, and not its size. The other quantities are unchecked. Measured with Sr alone, in other stacks: the most negative of five caps of unknown dose (Kirsch et al., Applied Physics Letters, 2008), whose shifts were 0.25 to 0.6 V in size (Sivasubramani et al., VLSI Symposium 2007).", "limits": "There is no silicon channel, gate metal or fixed charge, and the layer was put at the interface by hand. The potentials have no explicit long-range electrostatics. PET-MAD's energies favour large dipoles more than r²SCAN's do, so it probably exaggerates differences between layers. The slab's free faces can set its gap. The melt's height is fixed by an assumed volume for each oxide, which the added thickness mostly repeats.", "note": "This is one small glass. Its step scatters from glass to glass by 0.6 to 1.2 V, depending on the layer, so only the mean of many is a prediction. A state's shares are as the DFT code divides it among the atoms, and another division would give other shares.", "zero_of_the_shifts": "The blank only adds HfO₂ to HfO₂, which should shift nothing, yet its vacuum step lies 0.26 ± 0.05 V from that of the stack with no layer, for an unknown cause. So the zero of these shifts is unsure by about that much, and those from the blank were mostly more negative than the measured ones.", "threshold_shift_of_all_cells_V": {"mean": -0.976, "standard_error": 0.083, "cells": 127, "mean_from_the_stack_with_no_layer": -0.716}, "r2SCAN": {"vacuum_step_hafnia_less_silica_eV": -0.346, "slab_gap_eV": 4.006, "highest_filled_state_shares": {"Si": 0.03, "O": 0.95, "Hf": 0.0, "Sr": 0.01, "La": 0.01}, "lowest_empty_state_shares": {"Si": 0.01, "O": 0.39, "Hf": 0.42, "Sr": 0.02, "La": 0.16}, "threshold_shift_V": -1.27, "largest_force_left_eV_per_angstrom": 0.187, "dopants": {"La": {"effective_coordination_number": 5.65, "oxygen_bond_angstrom": 2.453, "share_of_its_oxygens_on_Si": 0.58, "share_of_its_oxygens_on_Hf": 0.47}, "Sr": {"effective_coordination_number": 5.76, "oxygen_bond_angstrom": 2.562, "share_of_its_oxygens_on_Si": 0.58, "share_of_its_oxygens_on_Hf": 0.5}}, "Si_O_Si_bridges": 41, "oxygens_on_one_Si": 14, "O_O_bonds": 0}, "structure_from_the_learned_potentials": {"cell_angstrom": [10.5, 10.5, 29.0], "elements": "Si O Si O O O O O O Si O O O O Si Si O Si O Si O O O O Si O Si Si O O Si O O Si Si Si O O O Si O Si O O O Si Si Si Si O O O O O O O O O O O Si Si O O Si O O Si O O O O Hf O O O O O O O O O O O Hf Hf Hf O Hf O O O O O Hf Hf O O Hf O Hf O O O Hf O O O O Hf Hf O O Hf O O O O Hf Hf O O Hf Hf O O Hf O O Hf O O O Hf Hf O O O Hf O Hf O Hf O O O Sr O O La O La La La O O O Sr O Sr Sr O", "tags": "111010101100101011100001100001100000100110101101111001101110001000011100111121222112111212221112212122221211222122212111211211122111122112212222111111111111111111", "positions_angstrom": [[4.957, 9.347, 11.524], [10.398, 0.972, 10.237], [4.926, 10.5, 16.944], [9.895, 1.526, 6.158], [6.285, 3.494, 12.097], [2.95, 8.216, 5.435], [5.364, 4.47, 14.266], [3.954, 6.67, 8.86], [8.72, 4.368, 12.559], [10.332, 0.948, 11.9], [7.539, 0.433, 5.389], [5.524, 9.154, 5.36], [5.791, 0.868, 18.104], [8.316, 4.594, 7.801], [7.691, 10.028, 11.552], [4.426, 3.384, 8.683], [3.743, 2.776, 12.681], [7.008, 5.208, 8.691], [1.99, 2.406, 10.409], [0.412, 2.685, 6.7], [1.203, 8.597, 7.347], [1.874, 0.763, 8.325], [1.94, 2.366, 6.284], [6.444, 6.776, 8.482], [6.797, 7.55, 12.955], [10.326, 4.081, 6.135], [7.068, 9.426, 5.83], [8.041, 10.284, 8.43], [0.317, 2.795, 8.329], [5.246, 8.633, 10.071], [3.066, 3.304, 11.267], [9.375, 7.399, 7.381], [2.1, 6.208, 6.93], [9.219, 7.242, 5.763], [4.06, 9.236, 6.09], [2.875, 1.327, 7.135], [8.738, 0.565, 12.202], [3.12, 4.274, 8.355], [8.546, 5.795, 5.438], [7.341, 4.702, 11.843], [6.166, 10.426, 11.821], [1.636, 7.568, 6.157], [7.92, 8.544, 12.217], [5.764, 4.244, 8.33], [7.593, 4.875, 10.189], [5.28, 3.113, 13.332], [8.265, 1.59, 6.266], [5.076, 7.802, 8.694], [0.938, 7.134, 10.68], [4.37, 3.231, 10.279], [7.8, 10.006, 9.954], [0.289, 7.352, 5.23], [3.415, 0.221, 6.091], [10.334, 6.422, 11.609], [2.058, 7.704, 11.654], [9.588, 9.929, 8.094], [6.664, 6.126, 12.211], [3.613, 10.077, 11.831], [0.791, 10.39, 12.589], [7.849, 1.303, 7.845], [10.303, 8.498, 8.144], [2.657, 5.803, 8.404], [1.458, 6.018, 9.492], [7.112, 9.356, 7.462], [8.732, 4.411, 6.257], [4.313, 8.902, 7.641], [8.168, 8.371, 5.229], [1.035, 1.666, 9.345], [5.274, 8.162, 12.672], [0.118, 8.188, 9.694], [4.19, 2.051, 7.781], [7.878, 3.098, 5.764], [0.39, 0.17, 16.2], [1.049, 1.809, 17.713], [0.57, 9.597, 17.83], [6.248, 6.312, 17.182], [0.594, 4.275, 23.77], [6.039, 9.957, 15.921], [4.095, 4.276, 23.77], [0.595, 9.524, 23.771], [9.347, 1.866, 21.761], [9.035, 8.356, 18.934], [1.394, 6.086, 14.658], [7.595, 9.523, 23.77], [6.889, 2.524, 18.555], [5.682, 9.956, 19.624], [5.773, 4.562, 16.303], [4.096, 9.524, 23.77], [2.268, 5.094, 19.075], [5.846, 9.841, 21.951], [5.844, 1.868, 21.761], [9.346, 9.841, 21.95], [3.913, 0.293, 20.178], [7.641, 5.756, 20.088], [0.799, 6.394, 16.53], [2.344, 8.374, 23.341], [4.092, 7.084, 23.708], [1.596, 2.062, 15.095], [9.346, 3.124, 23.343], [0.752, 6.096, 20.123], [4.096, 5.709, 22.24], [7.597, 4.274, 23.771], [7.598, 7.082, 23.711], [4.097, 1.834, 23.717], [9.389, 6.566, 19.598], [2.345, 4.593, 21.952], [3.992, 5.805, 19.948], [3.786, 0.998, 16.348], [9.346, 4.588, 21.948], [5.846, 3.124, 23.344], [9.346, 8.373, 23.342], [7.541, 0.316, 19.988], [0.595, 7.082, 23.715], [4.097, 0.462, 22.245], [2.34, 7.12, 21.757], [6.262, 8.147, 19.174], [0.596, 1.833, 23.716], [2.291, 4.61, 11.728], [10.108, 3.451, 17.706], [2.713, 2.711, 16.673], [2.347, 1.871, 21.762], [3.897, 4.258, 16.419], [9.463, 10.31, 19.065], [2.345, 3.126, 23.345], [3.226, 3.102, 18.716], [1.407, 4.419, 17.116], [1.94, 1.977, 19.712], [5.847, 4.591, 21.952], [5.846, 7.117, 21.759], [5.871, 6.185, 19.23], [9.826, 7.482, 15.842], [0.655, 0.407, 20.11], [9.582, 3.223, 15.828], [7.597, 0.459, 22.243], [0.595, 5.711, 22.241], [9.745, 5.555, 17.859], [1.636, 9.548, 15.092], [7.596, 1.832, 23.713], [0.597, 0.461, 22.244], [8.734, 2.86, 18.974], [7.598, 5.708, 22.241], [9.349, 7.116, 21.759], [5.845, 8.374, 23.34], [2.347, 9.845, 21.953], [7.183, 7.424, 14.477], [8.901, 0.533, 17.363], [10.227, 4.319, 10.517], [6.894, 2.945, 16.621], [9.443, 10.038, 14.983], [0.171, 3.987, 13.981], [0.115, 2.45, 12.362], [3.013, 0.494, 13.808], [7.72, 8.284, 16.495], [0.056, 8.357, 13.655], [0.873, 3.593, 19.663], [5.524, 1.777, 14.131], [5.883, 4.188, 18.598], [3.382, 6.306, 13.048], [4.327, 9.404, 17.966], [7.692, 1.265, 15.025], [2.341, 8.808, 19.374], [2.142, 6.791, 17.938]]}, "structure_after_r2SCAN": {"cell_angstrom": [10.5, 10.5, 29.0], "elements": "Si O Si O O O O O O Si O O O O Si Si O Si O Si O O O O Si O Si Si O O Si O O Si Si Si O O O Si O Si O O O Si Si Si Si O O O O O O O O O O O Si Si O O Si O O Si O O O O Hf O O O O O O O O O O O Hf Hf Hf O Hf O O O O O Hf Hf O O Hf O Hf O O O Hf O O O O Hf Hf O O Hf O O O O Hf Hf O O Hf Hf O O Hf O O Hf O O O Hf Hf O O O Hf O Hf O Hf O O O Sr O O La O La La La O O O Sr O Sr Sr O", "tags": "111010101100101011100001100001100000100110101101111001101110001000011100111121222112111212221112212122221211222122212111211211122111122112212222111111111111111111", "positions_angstrom": [[4.758, 9.411, 11.412], [10.315, 0.909, 10.172], [4.664, 10.523, 16.719], [9.895, 1.526, 6.158], [6.195, 3.506, 12.004], [2.95, 8.216, 5.435], [5.124, 4.428, 14.139], [3.954, 6.67, 8.86], [8.509, 4.626, 12.605], [10.115, 0.96, 11.821], [7.539, 0.433, 5.389], [5.524, 9.154, 5.36], [5.481, 0.886, 17.926], [8.316, 4.594, 7.801], [7.5, 9.979, 11.515], [4.426, 3.384, 8.683], [3.661, 2.702, 12.588], [6.994, 5.226, 8.664], [1.899, 2.347, 10.453], [0.412, 2.685, 6.7], [1.203, 8.597, 7.347], [1.874, 0.763, 8.325], [1.94, 2.366, 6.284], [6.434, 6.785, 8.428], [6.442, 7.513, 12.85], [10.326, 4.081, 6.135], [7.068, 9.426, 5.83], [8.041, 10.284, 8.43], [0.317, 2.795, 8.329], [5.205, 8.638, 10.034], [3.007, 3.282, 11.208], [9.375, 7.399, 7.381], [2.1, 6.208, 6.93], [9.219, 7.242, 5.763], [4.06, 9.236, 6.09], [2.875, 1.327, 7.135], [8.556, 0.5, 12.166], [3.12, 4.274, 8.355], [8.546, 5.795, 5.438], [7.162, 4.784, 11.787], [5.993, 10.456, 11.707], [1.636, 7.568, 6.157], [7.646, 8.51, 12.254], [5.764, 4.244, 8.33], [7.562, 4.91, 10.159], [5.182, 3.063, 13.216], [8.265, 1.59, 6.266], [5.068, 7.797, 8.673], [0.921, 7.149, 10.671], [4.325, 3.159, 10.249], [7.761, 9.928, 9.935], [0.289, 7.352, 5.23], [3.415, 0.221, 6.091], [10.258, 6.464, 11.548], [1.963, 7.712, 11.739], [9.588, 9.929, 8.094], [6.302, 6.161, 11.972], [3.424, 10.202, 11.587], [0.558, 10.45, 12.609], [7.849, 1.303, 7.845], [10.303, 8.498, 8.144], [2.657, 5.803, 8.404], [1.452, 6.06, 9.475], [7.112, 9.356, 7.462], [8.732, 4.411, 6.257], [4.313, 8.902, 7.641], [8.168, 8.371, 5.229], [0.988, 1.631, 9.342], [4.978, 8.245, 12.6], [0.129, 8.223, 9.692], [4.19, 2.051, 7.781], [7.878, 3.098, 5.764], [0.101, -0.18, 16.317], [1.025, 1.434, 17.417], [0.09, 9.138, 17.835], [5.908, 6.339, 17.127], [0.104, 4.097, 23.579], [5.858, 9.9, 15.845], [3.605, 4.098, 23.579], [0.104, 9.347, 23.58], [8.856, 1.688, 21.57], [8.446, 8.072, 18.756], [1.172, 5.963, 14.575], [7.105, 9.346, 23.579], [6.45, 2.633, 18.398], [5.199, 9.965, 19.416], [5.445, 4.627, 16.173], [3.606, 9.346, 23.579], [1.82, 4.786, 18.966], [5.356, 9.663, 21.76], [5.353, 1.69, 21.57], [8.856, 9.663, 21.759], [3.389, 0.229, 19.966], [7.112, 5.63, 19.926], [0.443, 6.146, 16.418], [1.854, 8.196, 23.15], [3.602, 6.906, 23.517], [1.644, 2.386, 14.666], [8.856, 2.946, 23.152], [0.23, 5.766, 19.938], [3.606, 5.531, 22.049], [7.107, 4.097, 23.58], [7.108, 6.904, 23.52], [3.606, 1.656, 23.526], [8.891, 6.23, 19.311], [1.855, 4.415, 21.761], [3.487, 5.653, 19.835], [3.634, 1.05, 16.0], [8.856, 4.41, 21.757], [5.356, 2.946, 23.153], [8.856, 8.195, 23.151], [7.127, 0.095, 19.849], [0.105, 6.904, 23.524], [3.607, 0.284, 22.054], [1.849, 6.942, 21.566], [5.46, 8.102, 19.157], [0.106, 1.656, 23.525], [2.282, 4.627, 11.604], [9.744, 2.982, 17.644], [2.475, 2.702, 16.419], [1.857, 1.694, 21.571], [3.554, 4.346, 16.284], [9.028, 10.013, 19.136], [1.855, 2.948, 23.154], [2.896, 2.975, 18.588], [0.97, 4.145, 16.979], [1.734, 1.606, 19.448], [5.356, 4.414, 21.761], [5.356, 6.939, 21.568], [5.353, 6.133, 19.145], [9.543, 7.245, 15.551], [0.246, 0.177, 19.943], [9.378, 2.78, 15.693], [7.106, 0.281, 22.052], [0.105, 5.533, 22.05], [9.327, 5.333, 17.574], [1.373, 9.481, 15.048], [7.105, 1.654, 23.522], [0.107, 0.283, 22.053], [8.209, 3.193, 18.864], [7.108, 5.53, 22.05], [8.858, 6.939, 21.568], [5.355, 8.196, 23.15], [1.856, 9.667, 21.762], [6.672, 7.163, 14.369], [8.934, 0.805, 17.657], [10.098, 4.365, 10.463], [6.581, 3.009, 16.481], [9.05, 9.821, 15.195], [-0.114, 3.9, 13.973], [-0.245, 2.509, 12.182], [2.736, 0.502, 13.634], [7.453, 8.104, 16.27], [-0.097, 8.201, 13.55], [0.487, 3.166, 19.412], [5.505, 1.732, 13.971], [5.338, 4.193, 18.381], [3.23, 6.183, 13.144], [3.885, 9.519, 17.709], [7.516, 1.213, 14.996], [2.027, 8.43, 19.283], [1.754, 6.517, 17.84]]}, "run_times": ["melt and quench of 2 cells with the learned potential PET-MAD, 64 runs (162 atoms): 2,197 to 5,242 s each on 4 vCPUs (AMD EPYC, Intel Xeon).", "r²SCAN relaxation, 128 runs (162 atoms): 117 to 1,333 s each on 16 vCPUs (AMD EPYC, Intel Xeon).", "HSE06 single point, 4 runs (162 atoms): 443 to 691 s each on 16 vCPUs (AMD EPYC)."]}